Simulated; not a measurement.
{"material": "amorphous SiO₂/largely crystalline HfO₂ with an oxide layer of 50% Gd and 50% P", "family": "dipole layers between amorphous silica and largely crystalline hafnia", "design": {"dopant": "P", "codopant": "Gd", "share": 50}, "added_cations_1e14_per_cm2": {"Gd": 3.63, "P": 3.63}, "method": "Learned potentials made this structure. NEP89 quenched the two films, and PET-MAD relaxed them, and then, with every mass set to 25 u, melted the middle of the stack at 5000 K, held it at 3200 K for 4.5 ps, cooled it to 1400 K in 9 ps and then to 100 K, and relaxed it. r²SCAN in VASP at 420 eV (PAW, Γ point, dipole correction) then relaxed it for up to 12 steps, towards 0.12 eV/Å. Atoms tagged 0 stayed where the potentials put them, and those tagged 2 moved as one body. A threshold shift is the vacuum step of a blank, which is the same stack with a layer of HfO₂, less this stack's. The learned potential is poor for open 4f shells, so it melted Y in place of Gd, and only the DFT relaxation tells the two apart. There Gd is trivalent, with its 4f electrons held in the core, so their levels are left out of the gap. In trials with P alone, no chain of bonds joined the silica to the hafnia in 3 of 16 cells. The shift of such a cell is that of two separate faces with the oxide between them, and not of a bonded gate stack. Our DFT code has no PAW file of Eu, Gd or Yb with 4f in the core, so VASP calculated these cells. The undoped ones are our DFT code's.", "check_against_measurements": "This method missed its check: for six elements, differences between mean shifts were 0.32 V off, where 0.25 was allowed and predicting no change gives 0.44. That supports a large change's direction, and not its size. The other quantities are unchecked. Measured with Gd alone, in other stacks: about −0.35 V from a cap of unknown dose, though +0.11 V without the gate's silicon overlayer (Caraveo-Frescas et al., Applied Physics Letters, 2012). No measured shift was compared for P.", "limits": "There is no silicon channel, gate metal or fixed charge, and the layer was put at the interface by hand. The potentials have no explicit long-range electrostatics. PET-MAD's energies favour large dipoles more than r²SCAN's do, so it probably exaggerates differences between layers. The slab's free faces can set its gap. The melt's height is fixed by an assumed volume for each oxide, which the added thickness mostly repeats.", "note": "This is one small glass. Its step scatters from glass to glass by 0.6 to 1.2 V, depending on the layer, so only the mean of many is a prediction. A state's shares are of its weight inside VASP's PAW spheres, and another division would give other shares.", "zero_of_the_shifts": "The blank only adds HfO₂ to HfO₂, which should shift nothing, yet its vacuum step lies 0.26 ± 0.05 V from that of the stack with no layer, for an unknown cause. So the zero of these shifts is unsure by about that much, and those from the blank were mostly more negative than the measured ones.", "threshold_shift_of_all_cells_V": {"mean": -0.364, "standard_error": 0.089, "cells": 127, "mean_from_the_stack_with_no_layer": -0.092}, "r2SCAN": {"vacuum_step_hafnia_less_silica_eV": -3.28, "slab_gap_eV": 1.086, "highest_filled_state_shares": {"O": 0.99, "Si": 0.01, "Hf": 0.0, "P": 0.0, "Gd": 0.0}, "lowest_empty_state_shares": {"O": 0.14, "Si": 0.0, "Hf": 0.86, "P": 0.0, "Gd": 0.0}, "threshold_shift_V": 1.356, "largest_force_left_eV_per_angstrom": 0.366, "dopants": {"Gd": {"effective_coordination_number": 5.01, "oxygen_bond_angstrom": 2.26, "share_of_its_oxygens_on_Si": 0.57, "share_of_its_oxygens_on_Hf": 0.29}, "P": {"effective_coordination_number": 3.95, "oxygen_bond_angstrom": 1.534, "share_of_its_oxygens_on_Si": 0.25, "share_of_its_oxygens_on_Hf": 0.38}}, "Si_O_Si_bridges": 40, "oxygens_on_one_Si": 15, "O_O_bonds": 0}, "structure_from_the_learned_potentials": {"cell_angstrom": [10.5, 10.5, 30.0], "elements": "O O O O O Si O Si O O O O Si O Si O Si O Si O O O O Si O Si Si Si O Si O O O Si O Si Si O Si Si O O Si O O Si O Si O O O O O O O Si Si O O O O Si O O O O O O Si O O Si O O O O Hf O Hf Hf Hf Hf O O O O O O O Hf O O O O O O Hf O Hf Hf O O O O O O Hf O O O O Hf O Hf O O O Hf O Hf O O O O Hf O O O O O Hf Hf Hf O O Hf Hf O O Hf O Hf Hf Hf O O O O O O P O Gd O P P O O O Gd O P O Gd O Gd O O", "tags": "111010001010100110011111111010010001111111010010001100111010000001000010112111222221212221211121221211112122112121212222221122122212111112112112111111111111111111111111", "positions_angstrom": [[2.728, 9.816, 10.177], [2.666, 7.499, 9.98], [3.96, 4.574, 10.008], [7.817, 4.798, 8.178], [10.438, 3.796, 12.377], [1.522, 1.25, 6.427], [5.402, 3.393, 7.921], [4.64, 0.647, 6.558], [8.405, 0.203, 13.791], [2.52, 8.545, 5.607], [2.488, 3.177, 11.771], [1.077, 5.396, 6.908], [5.424, 8.606, 12.911], [9.558, 6.74, 8.139], [8.636, 4.002, 7.022], [0.476, 2.489, 10.235], [2.674, 8.518, 11.257], [3.071, 0.876, 6.313], [10.462, 2.067, 8.78], [3.919, 8.369, 12.301], [1.26, 8.425, 12.088], [7.64, 6.894, 9.845], [3.468, 1.146, 15.099], [0.004, 5.149, 11.433], [0.877, 1.264, 12.695], [10.245, 7.994, 12.446], [3.792, 0.176, 16.382], [1.106, 8.886, 6.324], [10.04, 6.351, 12.452], [4.436, 5.568, 5.926], [0.708, 10.421, 5.864], [9.169, 8.512, 11.345], [4.964, 9.688, 5.925], [10.241, 6.297, 6.72], [1.336, 2.779, 5.822], [8.946, 9.586, 14.779], [2.916, 4.675, 11.257], [9.824, 8.508, 13.912], [2.961, 5.555, 14.12], [7.912, 0.599, 9.942], [1.468, 5.319, 10.816], [9.431, 5.034, 10.247], [2.011, 4.146, 6.454], [9.175, 1.02, 9.1], [1.316, 8.785, 7.951], [4.153, 4.334, 8.406], [1.38, 5.513, 14.23], [5.995, 3.208, 6.397], [0.04, 7.7, 5.942], [4.352, 5.691, 7.547], [2.407, 0.381, 17.21], [1.985, 3.056, 17.363], [7.597, 3.036, 6.291], [9.241, 5.176, 6.052], [5.514, 10.136, 13.303], [0.977, 2.558, 11.801], [7.693, 8.253, 10.694], [9.753, 3.099, 7.763], [7.493, 9.581, 9.749], [5.626, 4.54, 5.532], [3.855, 8.33, 7.846], [4.02, 8.399, 6.216], [4.667, 7.1, 5.48], [5.421, 1.825, 5.793], [1.115, 1.322, 7.972], [6.519, 8.189, 11.783], [2.792, 3.655, 7.807], [5.012, 0.698, 8.142], [2.661, 8.774, 8.868], [3.067, 4.83, 5.412], [5.913, 7.673, 14.234], [8.626, 5.834, 9.108], [0.172, 4.72, 16.731], [9.368, 3.347, 20.15], [2.28, 2.084, 24.587], [6.201, 2.524, 15.021], [3.823, 9.505, 20.536], [4.005, 0.385, 19.206], [7.53, 8.481, 24.16], [2.278, 5.895, 23.064], [0.53, 8.482, 24.162], [0.53, 3.231, 24.162], [7.53, 7.008, 22.772], [9.27, 0.43, 21.012], [0.529, 9.733, 22.578], [9.606, 9.069, 18.691], [0.53, 1.76, 22.772], [5.781, 7.336, 24.586], [0.53, 4.483, 22.579], [5.882, 6.65, 18.768], [9.278, 9.775, 24.533], [1.997, 8.461, 20.122], [2.481, 5.662, 20.828], [4.105, 2.814, 18.739], [9.279, 2.084, 24.586], [0.501, 0.656, 19.013], [4.03, 8.481, 24.163], [7.529, 1.758, 22.772], [5.74, 1.474, 18.935], [5.779, 5.895, 23.064], [5.737, 5.598, 20.741], [2.06, 3.209, 20.231], [4.081, 5.486, 18.671], [6.273, 7.06, 16.706], [2.279, 7.334, 24.588], [7.598, 0.543, 18.882], [5.778, 0.646, 23.061], [9.279, 7.334, 24.587], [6.036, 3.009, 20.323], [9.344, 8.325, 21.0], [4.027, 4.481, 22.581], [0.358, 9.734, 20.448], [7.529, 9.732, 22.576], [2.482, 6.833, 19.044], [4.028, 9.731, 22.579], [0.603, 2.754, 15.263], [2.277, 9.776, 24.536], [2.279, 0.646, 23.062], [0.53, 7.009, 22.773], [9.28, 0.646, 23.061], [5.779, 2.085, 24.587], [5.779, 4.527, 24.538], [5.825, 0.064, 20.832], [7.161, 8.047, 19.488], [7.529, 3.23, 24.162], [4.03, 1.759, 22.773], [0.492, 6.134, 19.16], [4.029, 7.007, 22.776], [7.527, 4.482, 22.579], [2.276, 4.526, 24.539], [7.641, 4.274, 20.455], [9.28, 5.895, 23.063], [7.722, 9.735, 20.483], [9.216, 5.72, 21.0], [9.948, 10.224, 15.909], [2.319, 1.555, 18.956], [4.082, 4.219, 20.294], [9.279, 4.524, 24.535], [2.215, 0.377, 20.932], [9.353, 0.496, 17.73], [5.78, 9.776, 24.535], [0.47, 4.461, 20.465], [9.128, 7.124, 19.439], [4.029, 3.23, 24.163], [7.998, 6.385, 14.93], [10.091, 2.398, 17.529], [3.463, 5.527, 12.529], [7.317, 1.459, 11.088], [5.098, 0.865, 17.036], [6.481, 3.096, 17.411], [2.844, 8.114, 15.761], [3.797, 4.442, 14.898], [9.876, 4.968, 14.669], [7.692, 5.61, 18.9], [6.978, 7.398, 15.365], [7.302, 2.676, 16.133], [7.924, 1.311, 16.415], [4.381, 7.923, 19.412], [1.849, 8.986, 15.056], [6.727, 1.277, 13.233], [3.414, 7.021, 14.839], [0.572, 3.259, 16.728], [7.73, 8.781, 15.588], [1.314, 0.67, 14.711], [2.378, 7.479, 17.092], [4.261, 3.044, 16.322], [4.068, 9.062, 16.123], [8.297, 3.676, 15.605]]}, "structure_after_r2SCAN": {"cell_angstrom": [10.5, 10.5, 30.0], "elements": "O O O O O Si O Si O O O O Si O Si O Si O Si O O O O Si O Si Si Si O Si O O O Si O Si Si O Si Si O O Si O O Si O Si O O O O O O O Si Si O O O O Si O O O O O O Si O O Si O O O O Hf O Hf Hf Hf Hf O O O O O O O Hf O O O O O O Hf O Hf Hf O O O O O O Hf O O O O Hf O Hf O O O Hf O Hf O O O O Hf O O O O O Hf Hf Hf O O Hf Hf O O Hf O Hf Hf Hf O O O O O O P O Gd O P P O O O Gd O P O Gd O Gd O O", "tags": "111010001010100110011111111010010001111111010010001100111010000001000010112111222221212221211121221211112122112121212222221122122212111112112112111111111111111111111111", "positions_angstrom": [[2.752, 9.829, 10.154], [2.652, 7.492, 9.957], [4.012, 4.549, 10.007], [7.817, 4.798, 8.178], [10.483, 3.856, 12.328], [1.522, 1.25, 6.427], [5.402, 3.393, 7.921], [4.64, 0.647, 6.558], [8.343, 0.306, 13.536], [2.52, 8.545, 5.607], [2.51, 3.193, 11.777], [1.077, 5.396, 6.908], [5.48, 8.631, 12.773], [9.558, 6.74, 8.139], [8.636, 4.002, 7.022], [0.496, 2.529, 10.204], [2.708, 8.53, 11.209], [3.071, 0.876, 6.313], [10.462, 2.067, 8.78], [3.992, 8.34, 12.173], [1.304, 8.473, 12.045], [7.641, 6.87, 9.862], [3.625, 1.207, 14.778], [0.04, 5.177, 11.333], [0.843, 1.274, 12.584], [10.257, 8.067, 12.252], [3.972, 0.26, 16.065], [1.106, 8.886, 6.324], [10.067, 6.421, 12.285], [4.436, 5.568, 5.926], [0.708, 10.421, 5.864], [9.241, 8.584, 11.109], [4.964, 9.688, 5.925], [10.241, 6.297, 6.72], [1.336, 2.779, 5.822], [8.907, 9.696, 14.51], [2.942, 4.673, 11.207], [9.778, 8.589, 13.695], [2.994, 5.698, 13.995], [7.612, 0.625, 9.48], [1.509, 5.301, 10.73], [9.446, 4.985, 10.194], [2.011, 4.146, 6.454], [9.09, 1.088, 9.034], [1.316, 8.785, 7.951], [4.153, 4.334, 8.406], [1.42, 5.692, 14.099], [5.995, 3.208, 6.397], [0.04, 7.7, 5.942], [4.352, 5.691, 7.547], [2.605, 0.615, 16.906], [1.933, 3.2, 17.345], [7.597, 3.036, 6.291], [9.241, 5.176, 6.052], [5.449, 10.109, 13.333], [0.987, 2.594, 11.744], [7.74, 8.348, 10.5], [9.753, 3.099, 7.763], [7.491, 9.528, 9.409], [5.626, 4.54, 5.532], [3.855, 8.33, 7.846], [4.02, 8.399, 6.216], [4.667, 7.1, 5.48], [5.421, 1.825, 5.793], [1.115, 1.322, 7.972], [6.621, 8.414, 11.652], [2.792, 3.655, 7.807], [5.012, 0.698, 8.142], [2.661, 8.774, 8.868], [3.067, 4.83, 5.412], [6.004, 7.615, 14.021], [8.626, 5.834, 9.108], [0.125, 4.778, 16.58], [9.54, 3.364, 19.865], [2.436, 2.082, 24.239], [6.234, 2.588, 14.774], [3.974, 9.531, 20.208], [4.14, 0.41, 18.901], [7.685, 8.479, 23.812], [2.434, 5.893, 22.716], [0.685, 8.48, 23.814], [0.686, 3.229, 23.814], [7.686, 7.006, 22.424], [9.423, 0.423, 20.682], [0.684, 9.731, 22.23], [9.689, 9.098, 18.398], [0.686, 1.758, 22.424], [5.936, 7.334, 24.238], [0.686, 4.481, 22.231], [6.025, 6.658, 18.509], [9.433, 9.773, 24.185], [2.154, 8.507, 19.797], [2.625, 5.683, 20.54], [4.213, 2.82, 18.477], [9.434, 2.082, 24.238], [0.646, 0.648, 18.661], [4.186, 8.479, 23.815], [7.684, 1.757, 22.424], [5.87, 1.489, 18.619], [5.934, 5.893, 22.716], [5.909, 5.611, 20.46], [2.244, 3.23, 20.048], [4.235, 5.492, 18.409], [6.339, 7.118, 16.499], [2.435, 7.333, 24.24], [7.711, 0.566, 18.618], [5.934, 0.644, 22.713], [9.435, 7.332, 24.239], [6.186, 3.052, 19.991], [9.513, 8.323, 20.673], [4.183, 4.479, 22.233], [0.499, 9.74, 20.103], [7.684, 9.73, 22.228], [2.648, 6.85, 18.79], [4.183, 9.729, 22.231], [0.787, 2.876, 15.116], [2.432, 9.774, 24.188], [2.434, 0.644, 22.714], [0.685, 7.007, 22.425], [9.435, 0.644, 22.713], [5.935, 2.083, 24.239], [5.934, 4.525, 24.19], [5.967, 0.06, 20.525], [7.312, 8.037, 19.208], [7.685, 3.229, 23.814], [4.185, 1.757, 22.425], [0.661, 6.172, 18.892], [4.185, 7.006, 22.428], [7.683, 4.48, 22.231], [2.432, 4.524, 24.191], [7.806, 4.283, 20.121], [9.435, 5.893, 22.715], [7.867, 9.728, 20.156], [9.365, 5.726, 20.668], [9.95, 10.3, 15.639], [2.439, 1.588, 18.73], [4.238, 4.219, 20.001], [9.434, 4.522, 24.187], [2.348, 0.398, 20.612], [9.418, 0.535, 17.445], [5.935, 9.775, 24.187], [0.637, 4.479, 20.139], [9.278, 7.129, 19.119], [4.185, 3.228, 23.815], [8.087, 6.446, 14.79], [10.082, 2.419, 17.246], [3.522, 5.551, 12.44], [7.009, 1.369, 10.722], [5.284, 0.873, 16.76], [6.58, 3.114, 17.161], [2.921, 8.196, 15.578], [3.801, 4.666, 14.895], [9.898, 5.062, 14.468], [7.837, 5.622, 18.595], [7.043, 7.45, 15.162], [7.358, 2.678, 15.85], [7.952, 1.315, 16.16], [4.534, 7.919, 19.168], [1.86, 9.053, 14.978], [6.582, 1.276, 12.869], [3.486, 7.18, 14.594], [0.594, 3.343, 16.569], [7.738, 8.85, 15.361], [1.391, 0.736, 14.556], [2.522, 7.493, 16.887], [4.308, 3.099, 16.097], [4.144, 9.13, 15.921], [8.365, 3.664, 15.344]]}, "run_times": ["melt and quench of 2 cells with the learned potential PET-MAD, 64 runs (168 atoms): 2,026 to 5,715 s each on 4 vCPUs (AMD EPYC, Intel Xeon).", "r²SCAN relaxation in VASP, 127 runs (168 atoms): 1,042 to 12,945 s each on 16 vCPUs (AMD EPYC, Intel Xeon).", "HSE06 single point in VASP, 4 runs (168 atoms): 2,112 to 3,821 s each on 16 vCPUs (AMD EPYC)."]}